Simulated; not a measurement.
{"formula": "ScAlSe3", "space_group": "Ama2", "property": "large polarons", "method": {"name": "r²SCAN+rVV10, by Fröhlich's model and Feynman's solution of it, from the band masses, the Born charges and the vibrations at Γ, with the response to a field in r²SCAN", "program": "dft", "known_error": "In our tests on six simple semiconductors and halides, the electrons' coupling lay within 20% of the value that follows from measurements in five (listed by Devreese, arXiv:cond-mat/0004497) and was half of it in CuCl (whose measured phonon we took from memory), and holes, edges of d or f bands and compounds of Pb, Bi or Po weren't tested."}, "notes": ["Spin–orbit coupling is left out. Where an edge is made of the levels of Se, other than s levels, it can change that carrier's mass severalfold, and the other values change with the mass.", "Masses are in electron masses, at the polar phonons' energy from each band edge, and α is the Fröhlich coupling. The model leaves out short-range forces, which can trap a carrier whatever its α.", "The remaining notes are on the crystal's structure and ground state.", "The gap in r²SCAN+rVV10 is typically 20 to 30% too narrow, by our tests."], "caution": "Some of these results are doubtful; see the notes after them.", "structure": {"cell": {"a": 3.863, "b": 21.444, "c": 6.375}, "sites": [["Sc", "4b", 0.25, 0.1714, 0], ["Al", "4b", 0.25, 0.3751, 0.0724], ["Se", "4b", 0.25, 0.0747, 0.7225], ["Se", "4b", 0.25, 0.2754, 0.2504], ["Se", "4b", 0.25, 0.3865, 0.7064]], "relaxed_in": "r²SCAN+rVV10", "starting_structure": "a calculated one from the Alexandria database"}, "values": {"electron_frohlich_coupling": 1.55, "electron_polaron_binding_meV": 60, "electron_polaron_mass_m_e": 1.6, "hole_frohlich_coupling": 1.06, "hole_polaron_binding_meV": 40, "hole_polaron_mass_m_e": 0.67, "mean_longitudinal_polar_phonon_meV": 38}, "ground_state": {"method": "r²SCAN+rVV10", "program": "dft", "energy_above_hull_meV_per_atom": 25, "magnetic_order": "none"}, "notes_on_the_results": {"notes": ["ε∞ is 5.92 and ε₀ is 10.3, and 1/ε∞ − 1/ε₀, as a mean over directions, is 0.0684. The longitudinal polar modes that screen most lie between 30 and 52 meV.", "Electrons, at Γ: the conductivity mass is 0.91, and α uses ⟨√m⟩² = 1.5. Summed over the polar modes, α is 1.55, and with a mean phonon of 38 meV the length √(ħ/2mω) is 8.2 Å. The polaron is bound by 59.6 meV, and its mass is 1.6. With the band's anisotropy, the coupling is taken to add to the polaron's mass as α = 2.66 would in a round band. By direction and band, the masses run from about 0.32 to 8.5 or more, so one mass stands for them only roughly.", "Holes, at Γ: the conductivity mass is 0.50, and α uses ⟨√m⟩² = 0.69. Summed over the polar modes, α is 1.06, and with a mean phonon of 38 meV the length √(ħ/2mω) is 12.1 Å. The polaron is bound by 40.4 meV, and its mass is 0.67. With the band's anisotropy, the coupling is taken to add to the polaron's mass as α = 1.58 would in a round band. By direction and band, the masses run from about 0.20 to 2.6 or more, so one mass stands for them only roughly.", "In this method a strain lowers the structure's energy, so it is mechanically unstable, and these values are for it undistorted.", "The remaining notes are on the crystal's structure and ground state.", "The crystal lies 25 meV per atom above another structure of this formula, one built by analogy with a form of ScGaSe₃, in space group Pnma."]}, "run_times": {"this_property": ["r²SCAN+rVV10 finite-difference Γ-point phonons with their ground state (10 atoms, 60 k-points): 69 s on 16 vCPUs (AMD EPYC).", "r²SCAN DFPT permittivity and Born charges with their ground state (10 atoms, 60 k-points, further k-points of its own for the field's response): 31 s on 16 vCPUs (AMD EPYC).", "r²SCAN+rVV10 single point with band energies (10 atoms, 36 k-points, bands at 56 k-points): 9 s on 16 vCPUs (AMD EPYC).", "r²SCAN+rVV10 single point with band energies, 3 runs (10 atoms, 36 k-points): from 11 s (bands at 14 k-points) to 16 s (bands at 23 k-points) on 4 vCPUs (AMD EPYC), summing to 41 s.", "Together these used 32 vCPU-minutes."]}}